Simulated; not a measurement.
{"formula": "MgAg6Au5", "space_group": "C2/m", "property": "relaxed structure and formation energy", "method": {"name": "r²SCAN", "program": "dft", "known_error": "On alloys and other crystals with few anions or none in our tests, it missed measured formation enthalpies by 0.05 eV per atom and volumes by 1.5% on average. Its competing phases and elements may have used any of our builds. Put on one zero, their energies agreed within 0.13 meV per atom in nine of ten, but about one magnetic run in fifty ended in another state."}, "notes": ["A learned potential took the relaxation's first steps, and DFT finished it. No distortion of lower symmetry was looked for, except any that an order of spins or orbitals brings, so the crystal may be unstable against one.", "The values with spin–orbit coupling rest on a further run, with no atom moved. All the others leave it out.", "The hull is built from a list of measured and predicted phases of these elements, in the same method. Most of those were relaxed by a learned potential and then loosely by DFT, which in a few left the potential's cell as it was.", "In our tests the cohesive energies of 22 transition metals missed by 0.4 eV per atom on average, and a compound carries its elements' errors in proportion.", "The states at the Fermi level are averaged over about 0.1 eV.", "A label such as Ag1 counts that element's sites, in the structure's order.", "The formation energy is relative to hcp Mg, fcc Ag and fcc Au.", "Our list of phases has no other structure of this formula, so none was compared."], "values": {"formation_energy_eV_per_atom": -0.14, "energy_above_hull_meV_per_atom": 36, "cohesive_energy_eV_per_atom": 3.14, "band_gap_eV": 0.0, "states_at_fermi_level_per_eV_per_atom": 0.28, "unenhanced_sommerfeld_coefficient_mJ_per_K2_per_mol_of_atoms": 0.66, "density_g_per_cm3": 13.21, "volume_Å3_per_atom": 17.36, "magnetic_order": "none", "formation_energy_with_spin_orbit_eV_per_atom": -0.141, "band_gap_with_spin_orbit_eV": 0.0, "states_at_fermi_level_with_spin_orbit_per_eV_per_atom": 0.29, "dimensions_of_bonding": 3, "is_polar": false, "nearest_neighbours_Å": {"Au–Au": 2.82, "Mg–Au": 2.84, "Ag–Ag": 2.88, "Ag–Au": 2.9}, "neighbours": {"Mg": "6 Au (2 at 2.84 and 4 at 2.88 Å) and 6 Ag (4 at 2.92 and 2 at 2.95 Å) [cuboctahedron]", "Ag1": "6 Ag (4 at 2.89 and 2 at 2.90 Å), 5 Au (1 at 2.91 and 4 at 2.92 Å) and 1 Mg at 2.95 Å [cuboctahedron]", "Ag2": "6 Ag (1 at 2.88, 3 at 2.89 and 2 at 2.90 Å), 5 Au (2 at 2.90, 2 at 2.92 and 1 at 2.94 Å) and 1 Mg at 2.92 Å [cuboctahedron]", "Au1": "6 Ag (4 at 2.90 and 2 at 2.91 Å) and 6 Au at 2.92 Å [cuboctahedron]", "Au2": "1 Mg at 2.84 Å, 5 Au (2 at 2.89, 2 at 2.92 and 1 at 3.00 Å) and 6 Ag (2 at 2.90 and 4 at 2.92 Å) [cuboctahedron]", "Au3": "4 Au (1 at 2.82, 2 at 2.89 and 1 at 2.92 Å), 2 Mg at 2.88 Å and 6 Ag (4 at 2.92 and 2 at 2.94 Å) [cuboctahedron]"}, "lowest_mixture_of_other_formulas": [{"formula": "Ag3Au", "space_group": "Pm-3m", "share_of_atoms": 0.667, "formation_energy_eV_per_atom": -0.059, "structure_is_from": "the Materials Project"}, {"formula": "MgAu3", "space_group": "Cmcm", "share_of_atoms": 0.333, "formation_energy_eV_per_atom": -0.408, "structure_is_from": "the Materials Project"}], "energy_above_that_mixture_meV_per_atom": 36}, "structure": {"cell": {"a": 9.734, "b": 8.668, "c": 5.017, "beta": 100.27}, "sites": [["Mg", "2a", 0, 0, 0], ["Ag", "4i", 0.2527, 0, 0.7511], ["Ag", "8j", 0.2486, 0.3336, 0.7503], ["Au", "2d", 0, 0.5, 0.5], ["Au", "4g", 0, 0.3272, 0], ["Au", "4h", 0, 0.1626, 0.5]], "relaxed_in": "r²SCAN", "before_relaxation": {"source": "a calculated one from the Alexandria database", "space_group": "C2/m", "cell": {"a": 9.8, "b": 8.809, "c": 5.055, "beta": 100.28}, "sites": [["Mg", "2a", 0, 0, 0], ["Ag", "4i", 0.252, 0, 0.7516], ["Ag", "8j", 0.2488, 0.3338, 0.7502], ["Au", "2d", 0, 0.5, 0.5], ["Au", "4g", 0, 0.3285, 0], ["Au", "4h", 0, 0.1625, 0.5]]}}, "notes_on_the_results": {"notes": ["No lower state came from starting with parallel spins."]}, "run_times": {"relaxation_and_ground_state": ["The learned potential PET-MAD, first guess at the structure, which DFT may not use (12 atoms): 13 s on 4 vCPUs (AMD EPYC).", "r²SCAN single point, 2 runs (12 atoms): 8 s (144 k-points, light settings) and 10 s (48 k-points, spin-polarised) on 4 vCPUs (AMD EPYC).", "r²SCAN single point, 3 runs (12 atoms): from 5 s (144 k-points, spin-polarised, light settings) to 21 s (432 k-points) on 16 vCPUs, summing to 40 s.", "r²SCAN relaxation, 2 runs (12 atoms): 24 s (196 k-points, 5 steps) and 36 s (432 k-points, 4 steps) on 16 vCPUs (Intel Xeon).", "r²SCAN single point with band energies (12 atoms, 216 k-points, bands at 326 k-points): 57 s on 16 vCPUs (Intel Xeon).", "r²SCAN single point with density of states (12 atoms, 90 k-points, 720-point k-mesh for the density of states): 13 s on 16 vCPUs (AMD EPYC).", "r²SCAN+SOC single point with density of states (12 atoms, 90 k-points, 720-point k-mesh for the density of states): 52 s on 16 vCPUs (AMD EPYC).", "Together these used 61 vCPU-minutes."]}}